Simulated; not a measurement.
{"material": "amorphous SiO₂/largely crystalline HfO₂ with an oxide layer of 75% Sc and 25% Zr", "family": "dipole layers between amorphous silica and largely crystalline hafnia", "design": {"dopant": "Sc", "codopant": "Zr", "share": 25}, "added_cations_1e14_per_cm2": {"Sc": 5.44, "Zr": 1.81}, "method": "Learned potentials made this structure. NEP89 quenched the two films, and PET-MAD relaxed them, and then, with every mass set to 25 u, melted the middle of the stack at 5000 K, held it at 3200 K for 4.5 ps, cooled it to 1400 K in 9 ps and then to 100 K, and relaxed it. r²SCAN at 500 eV (PAW, Γ point, dipole correction) then relaxed it for up to 12 steps, towards 0.12 eV/Å. Atoms tagged 0 stayed where the potentials put them, and those tagged 2 moved as one body. The undoped stacks' and crystalline oxides' values were calculated beforehand in the DFT code, with the same PAW files. A threshold shift is the vacuum step of a blank, which is the same stack with a layer of HfO₂, less this stack's.", "check_against_measurements": "This method missed its check: for six elements, differences between mean shifts were 0.32 V off, where 0.25 was allowed and predicting no change gives 0.44. That supports a large change's direction, and not its size. The other quantities are unchecked. Measured with Sc alone, in other stacks: −0.05 V for a whole film of its oxide, with fixed charge taken out (Adachi et al., ECS Transactions 11(4), 157, 2007). No measured shift was compared for Zr.", "limits": "There is no silicon channel, gate metal or fixed charge, and the layer was put at the interface by hand. The potentials have no explicit long-range electrostatics. PET-MAD's energies favour large dipoles more than r²SCAN's do, so it probably exaggerates differences between layers. The slab's free faces can set its gap. The melt's height is fixed by an assumed volume for each oxide, which the added thickness mostly repeats.", "note": "This is one small glass. Its step scatters from glass to glass by 0.6 to 1.2 V, depending on the layer, so only the mean of many is a prediction. A state's shares are as the DFT code divides it among the atoms, and another division would give other shares.", "zero_of_the_shifts": "The blank only adds HfO₂ to HfO₂, which should shift nothing, yet its vacuum step lies 0.26 ± 0.05 V from that of the stack with no layer, for an unknown cause. So the zero of these shifts is unsure by about that much, and those from the blank were mostly more negative than the measured ones. This layer's mean shift is negative from the blank and positive from the stack with no layer, so the calculation doesn't show which way it moves a threshold.", "threshold_shift_of_all_cells_V": {"mean": -0.124, "standard_error": 0.065, "cells": 127, "mean_from_the_stack_with_no_layer": 0.14}, "r2SCAN": {"vacuum_step_hafnia_less_silica_eV": -0.519, "slab_gap_eV": 3.922, "highest_filled_state_shares": {"Si": 0.0, "O": 0.95, "Hf": 0.05, "Zr": 0.0, "Sc": 0.0}, "lowest_empty_state_shares": {"Si": 0.01, "O": 0.31, "Hf": 0.16, "Zr": 0.01, "Sc": 0.51}, "threshold_shift_V": -1.025, "largest_force_left_eV_per_angstrom": 0.073, "dopants": {"Sc": {"effective_coordination_number": 4.74, "oxygen_bond_angstrom": 2.066, "share_of_its_oxygens_on_Si": 0.25, "share_of_its_oxygens_on_Hf": 0.75}, "Zr": {"effective_coordination_number": 5.2, "oxygen_bond_angstrom": 2.073, "share_of_its_oxygens_on_Si": 0.1, "share_of_its_oxygens_on_Hf": 0.7}}, "Si_O_Si_bridges": 43, "oxygens_on_one_Si": 10, "O_O_bonds": 0}, "structure_from_the_learned_potentials": {"cell_angstrom": [10.5, 10.5, 29.0], "elements": "Si O Si Si Si O O O O Si O O Si O O O O O Si O O Si O O Si Si O Si O Si O O O O Si O O Si O Si O O O Si Si O Si Si Si O Si O O O Si O O O O O O O O Si O O O O O Si O O Hf O Hf O O O O O O Hf O O O Hf Hf O Hf O O Hf Hf Hf O O Hf O Hf O O Hf Hf Hf O Hf O O O Hf O O Hf Hf Hf O O O O O O Hf O O Hf O O O O O O O O O O Hf O O Hf Hf O O O O O O O O O Zr Sc O Sc O Sc O O O Sc Sc O O Sc O Zr", "tags": "000010011100010000011100110110011101101110000110110000111001101111001000221212122212212122222111211121122122221122122121122111222221111112111111111111111111111111111", "positions_angstrom": [[8.664, 9.329, 6.316], [10.185, 8.838, 6.255], [7.684, 6.596, 6.169], [7.259, 2.282, 8.595], [7.877, 8.612, 11.784], [2.057, 10.131, 6.237], [5.978, 1.662, 7.801], [2.298, 5.691, 11.128], [3.65, 9.995, 12.806], [2.718, 2.33, 9.215], [9.453, 3.037, 5.322], [3.985, 9.291, 7.712], [4.941, 5.082, 6.342], [10.109, 10.004, 9.944], [10.035, 4.465, 7.572], [1.264, 8.725, 8.301], [8.048, 9.364, 7.836], [1.68, 3.224, 8.368], [7.469, 8.053, 8.636], [8.688, 5.1, 15.281], [3.52, 7.293, 9.377], [2.355, 10.301, 13.781], [6.226, 5.941, 5.826], [8.746, 0.332, 5.706], [5.177, 4.339, 9.282], [3.664, 6.396, 10.707], [8.416, 2.32, 7.48], [9.046, 0.554, 10.648], [4.074, 3.175, 9.476], [5.539, 1.998, 6.256], [4.389, 0.881, 5.985], [8.343, 3.283, 13.617], [8.085, 10.26, 11.704], [7.97, 1.372, 9.742], [3.386, 0.126, 7.027], [2.069, 1.883, 10.629], [0.241, 4.887, 9.946], [2.026, 5.938, 6.19], [6.542, 8.114, 12.488], [3.546, 9.136, 11.47], [6.667, 3.667, 9.261], [6.88, 1.986, 5.333], [7.811, 8.13, 5.568], [4.512, 8.522, 9.014], [0.859, 4.606, 8.485], [10.004, 1.609, 11.422], [1.031, 1.976, 11.878], [1.22, 8.806, 6.679], [0.692, 6.001, 11.012], [4.914, 5.37, 10.56], [9.922, 4.499, 5.943], [8.8, 5.603, 5.547], [1.813, 5.718, 7.791], [5.887, 7.891, 8.495], [7.419, 4.258, 14.669], [0.947, 3.462, 12.485], [3.915, 7.536, 11.878], [4.932, 5.23, 7.946], [3.539, 5.602, 5.724], [2.072, 9.312, 10.804], [1.464, 8.938, 13.833], [0.9, 5.006, 5.426], [4.632, 9.489, 10.315], [0.812, 8.908, 9.838], [7.906, 8.097, 10.197], [6.388, 5.236, 13.98], [4.967, 3.49, 6.032], [1.839, 7.519, 5.937], [0.372, 7.46, 10.406], [8.409, 1.913, 5.909], [7.998, 6.759, 7.784], [3.024, 1.074, 8.27], [6.287, 5.264, 22.152], [7.398, 3.514, 21.861], [5.25, 3.691, 19.516], [10.12, 0.012, 21.664], [6.216, 5.369, 19.972], [7.729, 1.765, 23.675], [2.686, 8.282, 16.846], [4.92, 1.762, 23.627], [10.119, 3.507, 21.66], [3.622, 0.012, 23.25], [9.2, 8.951, 18.934], [2.15, 0.011, 21.858], [7.4, 0.017, 21.862], [10.431, 0.009, 19.554], [1.035, 1.762, 22.141], [8.665, 6.397, 18.469], [1.037, 8.762, 22.143], [2.478, 8.763, 23.673], [2.477, 1.764, 23.667], [8.874, 3.512, 23.248], [1.036, 5.26, 22.142], [1.827, 4.797, 18.377], [5.982, 1.77, 20.01], [0.77, 1.829, 20.048], [6.287, 8.766, 22.15], [2.544, 1.843, 17.107], [6.704, 7.096, 18.758], [3.401, 4.228, 19.345], [4.871, 0.015, 21.667], [10.234, 7.194, 19.529], [9.747, 3.249, 19.63], [8.874, 0.014, 23.25], [7.731, 5.263, 23.678], [10.171, 4.29, 13.815], [10.172, 1.763, 23.62], [4.921, 5.263, 23.626], [2.149, 7.012, 21.86], [6.284, 1.765, 22.151], [8.99, 1.617, 16.261], [9.778, 8.009, 15.79], [3.623, 7.011, 23.252], [3.62, 3.512, 23.25], [5.29, 10.487, 19.261], [10.117, 7.011, 21.66], [4.92, 8.762, 23.623], [2.813, 5.11, 16.658], [2.478, 5.262, 23.672], [6.992, 0.216, 17.753], [0.516, 0.018, 17.532], [8.876, 7.012, 23.251], [7.73, 8.768, 23.677], [9.012, 1.417, 19.016], [3.85, 6.874, 16.261], [6.136, 8.737, 19.847], [4.869, 7.012, 21.667], [10.172, 5.26, 23.617], [4.869, 3.512, 21.668], [2.15, 3.514, 21.855], [10.172, 8.757, 23.619], [5.397, 2.707, 17.695], [3.324, 10.33, 19.22], [4.664, 10.38, 17.157], [5.195, 6.529, 17.665], [2.596, 10.169, 17.396], [0.549, 5.17, 20.022], [7.399, 7.016, 21.867], [7.503, 2.161, 17.633], [0.024, 7.648, 13.956], [3.614, 6.115, 14.348], [7.962, 3.672, 18.831], [5.173, 8.006, 15.116], [0.599, 5.862, 14.88], [3.84, 3.13, 14.637], [1.468, 0.946, 13.049], [2.873, 0.238, 15.229], [10.498, 5.926, 12.469], [7.24, 8.248, 17.111], [4.345, 1.935, 16.021], [5.376, 6.858, 13.479], [0.755, 3.248, 15.09], [0.553, 2.024, 16.631], [0.951, 8.759, 20.041], [8.879, 9.545, 16.967], [5.827, 0.883, 14.958], [7.972, 9.984, 15.147], [0.793, 6.546, 17.93], [7.75, 1.389, 14.6], [2.531, 4.514, 14.76], [6.924, 3.111, 15.705], [0.278, 3.602, 17.886], [9.735, 6.218, 16.628], [9.148, 8.166, 12.685], [6.137, 9.561, 15.934]]}, "structure_after_r2SCAN": {"cell_angstrom": [10.5, 10.5, 29.0], "elements": "Si O Si Si Si O O O O Si O O Si O O O O O Si O O Si O O Si Si O Si O Si O O O O Si O O Si O Si O O O Si Si O Si Si Si O Si O O O Si O O O O O O O O Si O O O O O Si O O Hf O Hf O O O O O O Hf O O O Hf Hf O Hf O O Hf Hf Hf O O Hf O Hf O O Hf Hf Hf O Hf O O O Hf O O Hf Hf Hf O O O O O O Hf O O Hf O O O O O O O O O O Hf O O Hf Hf O O O O O O O O O Zr Sc O Sc O Sc O O O Sc Sc O O Sc O Zr", "tags": "000010011100010000011100110110011101101110000110110000111001101111001000221212122212212122222111211121122122221122122121122111222221111112111111111111111111111111111", "positions_angstrom": [[8.664, 9.329, 6.316], [10.185, 8.838, 6.255], [7.684, 6.596, 6.169], [7.259, 2.282, 8.595], [7.887, 8.611, 11.764], [2.057, 10.131, 6.237], [5.978, 1.662, 7.801], [2.3, 5.696, 11.114], [3.667, 10.038, 12.772], [2.723, 2.331, 9.214], [9.453, 3.037, 5.322], [3.985, 9.291, 7.712], [4.941, 5.082, 6.342], [10.117, 10.019, 9.918], [10.035, 4.465, 7.572], [1.264, 8.725, 8.301], [8.048, 9.364, 7.836], [1.68, 3.224, 8.368], [7.469, 8.053, 8.636], [8.702, 5.107, 15.239], [3.516, 7.297, 9.366], [2.367, 10.3, 13.749], [6.226, 5.941, 5.826], [8.746, 0.332, 5.706], [5.176, 4.345, 9.287], [3.661, 6.41, 10.702], [8.416, 2.32, 7.48], [9.059, 0.562, 10.634], [4.075, 3.18, 9.471], [5.539, 1.998, 6.256], [4.389, 0.881, 5.985], [8.377, 3.292, 13.566], [8.108, 10.255, 11.678], [7.971, 1.376, 9.737], [3.386, 0.126, 7.027], [2.086, 1.872, 10.622], [0.237, 4.905, 9.934], [2.026, 5.938, 6.19], [6.525, 8.144, 12.426], [3.552, 9.162, 11.451], [6.666, 3.67, 9.251], [6.88, 1.986, 5.333], [7.811, 8.13, 5.568], [4.512, 8.522, 9.014], [0.859, 4.606, 8.485], [10.017, 1.62, 11.396], [1.043, 1.98, 11.867], [1.22, 8.806, 6.679], [0.695, 6.011, 11.004], [4.913, 5.382, 10.555], [9.922, 4.499, 5.943], [8.8, 5.603, 5.547], [1.813, 5.718, 7.791], [5.887, 7.891, 8.495], [7.45, 4.254, 14.614], [0.978, 3.472, 12.453], [3.898, 7.563, 11.859], [4.932, 5.23, 7.946], [3.539, 5.602, 5.724], [2.083, 9.349, 10.777], [1.497, 8.922, 13.758], [0.9, 5.006, 5.426], [4.643, 9.501, 10.298], [0.819, 8.924, 9.835], [7.934, 8.09, 10.18], [6.414, 5.22, 13.916], [4.967, 3.49, 6.032], [1.839, 7.519, 5.937], [0.393, 7.476, 10.409], [8.409, 1.913, 5.909], [7.998, 6.759, 7.784], [3.024, 1.074, 8.27], [6.395, 5.289, 22.068], [7.507, 3.54, 21.778], [5.321, 3.724, 19.448], [10.228, 0.037, 21.58], [6.312, 5.385, 19.893], [7.837, 1.79, 23.592], [2.783, 8.274, 16.81], [5.028, 1.787, 23.544], [10.227, 3.532, 21.576], [3.731, 0.037, 23.167], [9.272, 8.979, 18.863], [2.259, 0.036, 21.775], [7.508, 0.042, 21.778], [10.497, 0.034, 19.489], [1.143, 1.786, 22.057], [8.729, 6.428, 18.428], [1.145, 8.787, 22.06], [2.587, 8.788, 23.59], [2.586, 1.789, 23.583], [8.983, 3.537, 23.165], [1.145, 5.286, 22.058], [1.891, 4.823, 18.304], [6.087, 1.794, 19.916], [0.856, 1.848, 19.96], [6.396, 8.791, 22.066], [2.618, 1.845, 17.056], [6.767, 7.113, 18.69], [3.489, 4.289, 19.254], [4.979, 0.04, 21.584], [10.317, 7.229, 19.454], [9.835, 3.271, 19.555], [8.982, 0.039, 23.167], [7.839, 5.288, 23.594], [10.193, 4.294, 13.794], [10.281, 1.788, 23.536], [5.029, 5.288, 23.543], [2.257, 7.037, 21.776], [6.393, 1.79, 22.067], [9.049, 1.593, 16.204], [9.812, 8.036, 15.744], [3.731, 7.036, 23.168], [3.729, 3.537, 23.167], [5.367, 10.507, 19.204], [10.226, 7.036, 21.576], [5.029, 8.786, 23.54], [2.861, 5.118, 16.574], [2.586, 5.287, 23.589], [7.067, 0.22, 17.667], [0.588, 0.029, 17.464], [8.985, 7.037, 23.168], [7.839, 8.793, 23.594], [9.08, 1.436, 18.953], [3.919, 6.862, 16.2], [6.22, 8.762, 19.769], [4.978, 7.037, 21.583], [10.281, 5.285, 23.533], [4.978, 3.537, 21.585], [2.258, 3.539, 21.772], [10.281, 8.782, 23.536], [5.464, 2.732, 17.631], [3.408, 10.326, 19.174], [4.724, 10.412, 17.098], [5.272, 6.511, 17.59], [2.668, 10.161, 17.361], [0.641, 5.194, 19.946], [7.507, 7.04, 21.784], [7.573, 2.176, 17.579], [0.041, 7.652, 13.93], [3.647, 6.123, 14.268], [8.07, 3.712, 18.718], [5.248, 7.979, 15.066], [0.612, 5.874, 14.844], [3.88, 3.125, 14.59], [1.454, 0.941, 13.037], [2.877, 0.223, 15.196], [10.491, 5.923, 12.446], [7.299, 8.255, 17.046], [4.413, 1.944, 15.983], [5.399, 6.847, 13.429], [0.796, 3.258, 15.042], [0.629, 2.014, 16.572], [1.034, 8.788, 19.951], [8.929, 9.606, 16.912], [5.869, 0.88, 14.897], [8.006, 9.982, 15.067], [0.838, 6.563, 17.845], [7.781, 1.382, 14.538], [2.574, 4.51, 14.684], [6.967, 3.104, 15.649], [0.375, 3.605, 17.816], [9.749, 6.245, 16.588], [9.144, 8.154, 12.669], [6.187, 9.557, 15.882]]}, "run_times": ["melt and quench of 2 cells with the learned potential PET-MAD, 64 runs (165 atoms): 1,986 to 4,777 s each on 4 vCPUs (AMD EPYC, Intel Xeon).", "r²SCAN relaxation, 128 runs (165 atoms): 116 to 967 s each on 16 vCPUs (AMD EPYC, Intel Xeon).", "HSE06 single point, 4 runs (165 atoms): 430 to 681 s each on 16 vCPUs (AMD EPYC)."]}